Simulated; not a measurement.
{"formula": "Mo4O11", "space_group": "Pc", "property": "a calculation that gave no result", "of": {"calculation": "the electrons' response", "settings": {"functional": "hse06"}}, "method": {"name": "the electrons' response in HSE06, for the crystal as relaxed in r²SCAN+U (U = 2.7 eV on Mo)", "program": "dft"}, "notes": ["The remaining notes are on the crystal's structure and ground state.", "The gap in r²SCAN+U may be too narrow, but a U on Mo or W can also open a gap in a crystal that is really a metal.", "r²SCAN+U can choose the wrong magnetic order, or give one to a crystal that really has none.", "With a U, an order of the d orbitals can distort a crystal far more than it really does."], "structure": {"cell": {"a": 5.521, "b": 6.829, "c": 24.644, "beta": 90.13}, "sites": [["Mo", "2a", 0, 0.0521, 0], ["Mo", "2a", 0.0002, 0.4105, 0.1168], ["Mo", "2a", 0.4847, 0.3817, 0.9431], ["Mo", "2a", 0.4948, 0.2678, 0.5615], ["Mo", "2a", 0.5012, 0.4477, 0.295], ["Mo", "2a", 0.504, 0.1036, 0.1754], ["Mo", "2a", 0.9851, 0.1176, 0.3521], ["Mo", "2a", 0.9993, 0.2271, 0.7335], ["O", "2a", 0.0032, 0.0667, 0.4226], ["O", "2a", 0.0031, 0.4036, 0.681], ["O", "2a", 0.2082, 0.2634, 0.9554], ["O", "2a", 0.2224, 0.2741, 0.3346], ["O", "2a", 0.23, 0.0666, 0.7117], ["O", "2a", 0.2377, 0.4069, 0.5796], ["O", "2a", 0.2656, 0.0765, 0.5176], ["O", "2a", 0.2671, 0.2533, 0.1453], ["O", "2a", 0.2698, 0.3925, 0.7743], ["O", "2a", 0.4878, 0.2728, 0.242], ["O", "2a", 0.4969, 0.0897, 0.615], ["O", "2a", 0.5026, 0.4068, 0.4842], ["O", "2a", 0.504, 0.437, 0.8728], ["O", "2a", 0.7091, 0.2361, 0.3389], ["O", "2a", 0.7203, 0.2224, 0.9602], ["O", "2a", 0.7217, 0.4286, 0.5857], ["O", "2a", 0.738, 0.0924, 0.7158], ["O", "2a", 0.7624, 0.2309, 0.1523], ["O", "2a", 0.7644, 0.4247, 0.7773], ["O", "2a", 0.772, 0.1085, 0.5221], ["O", "2a", 0.9923, 0.2285, 0.052], ["O", "2a", 0.999, 0.0968, 0.8122]], "relaxed_in": "r²SCAN+U (U = 2.7 eV on Mo)", "starting_structure": "a calculated one from the Materials Project"}, "ground_state": {"method": "r²SCAN+U", "program": "dft", "energy_above_hull_meV_per_atom": 6, "magnetic_order": "antiferromagnetic"}, "notes_on_the_results": {"notes": ["It was stopped before it finished.", "The remaining notes are on the crystal's structure and ground state.", "The crystal's relaxation began in space group Pna2_1 with 60 atoms in the primitive cell, and didn't keep that symmetry."]}, "run_times": {"this_calculation": ["HSE06 single point, unfinished (120 atoms, 9 k-points, spin-polarised): 5.0 h on 32 vCPUs (Intel Xeon)."]}}